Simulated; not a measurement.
{"formula": "TiCrFe", "space_group": "Amm2", "property": "orbital make-up of the electronic states", "method": {"name": "r²SCAN, with Löwdin's projections of the states", "program": "our DFT code", "known_error": "In our tests on 61 crystals, our DFT code and VASP agreed within 0.05 eV on a centre and 1 point on a share nine times in ten, but another choice of orbitals often changes a share by 10 to 60% of itself, and typically moves a centre by 0.1 eV, or by 0.3 for an early metal's d and 0.7 for a metal's p."}, "notes": ["Our DFT code projects the states on free atoms' orbitals, made orthogonal by Löwdin's method, and our own script averages over energy, so counts and shares are approximate.", "A shell's centre is the mean energy of the middle 80% of its filled states, over all its element's atoms, and its marks are the means around their 10% and 90% points. Its count includes its share of the bonds, so a formally empty shell has one too.", "Energies are from the Fermi level, and states are counted down to −12 eV, or −17 for Ti 3d and Cr 3d. A shell may have gaps between its marks, so its centre is a mean and needn't be a level. Weight in a distant band can pull a mark far out, and the centre too.", "Densities of states are of both spins, and are converged to about 5%, except beside narrow peaks and in dips. Those at the Fermi level are averaged over about 0.1 eV, so beside a steep edge they take in its tail.", "The rest of the states lies in shells that aren't named, such as most elements' outer s, or in no orbital, as between the atoms. Most metals' empty p shells aren't projected on, so their neighbours' counts and shares take in part of that weight.", "The remaining notes are on the crystal's structure and ground state.", "r²SCAN puts the magnetic metals Cr, Fe and Co too low in energy beside many of their compounds, so one that has been made can seem unstable, most of all where that element is among its competing phases.", "r²SCAN can give a metal moments that are too large, or that the real one lacks, and can choose the wrong order."], "caution": "The crystal's structure or ground state is in some doubt; see the notes after the results.", "values": {"filled_shells": {"Ti 3d": {"electrons_per_atom": 2.8, "centre_eV": -1.76, "lower_mark_eV": -3.8, "upper_mark_eV": -0.5}, "Cr 3d": {"electrons_per_atom": 5.3, "centre_eV": -1.98, "lower_mark_eV": -3.7, "upper_mark_eV": -0.6}, "Fe 3d": {"electrons_per_atom": 6.8, "centre_eV": -2.61, "lower_mark_eV": -4.2, "upper_mark_eV": -0.9}}, "states_at_the_fermi_level_per_eV_per_atom": 0.74, "mean_states_per_eV_per_atom_in_ranges_from_the_fermi_level": {"−1.5 to 0 eV": 1.21, "−0.3 to 0 eV": 0.82, "0 to 0.3 eV": 0.85, "0 to 1.5 eV": 1.18}, "shares_at_the_fermi_level_percent": {"Cr 3d": 37, "Fe 3d": 27, "Ti 3d": 26, "the rest": 11}, "states_at_the_fermi_level_per_eV_per_atom_of_its_element": {"Ti 3d": 0.57, "Cr 3d": 0.82, "Fe 3d": 0.59}}, "structure": {"cell": {"a": 7.748, "b": 4.823, "c": 8.437}, "sites": [["Ti", "4c", 0.1885, 0, 0], ["Ti", "4c", 0.3096, 0, 0.3329], ["Cr", "4c", 0.2436, 0, 0.6675], ["Cr", "4d", 0, 0.2422, 0.2522], ["Fe", "2a", 0, 0, 0.4972], ["Fe", "2b", 0.5, 0, 0.8366], ["Fe", "4e", 0.5, 0.2461, 0.082]], "relaxed_in": "r²SCAN", "starting_structure": "a guess, made by putting other elements into another crystal's structure, and relaxing or resizing it with learned potentials"}, "ground_state": {"method": "r²SCAN", "program": "our DFT code", "energy_above_hull_meV_per_atom": 154, "magnetic_order": "ferrimagnetic", "kind_of_order_is_decided_in_this_method": false}, "notes_on_the_results": {"notes": ["Within 1.5 eV of the Fermi level the density of states, per eV and atom and averaged over about 0.1 eV, is highest (1.94) at −1.35 eV. It stays above half of that from −2.63 to −0.73 eV, which reaches beyond those 1.5 eV. Within 1.5 eV of the Fermi level it is lowest (0.65) at −0.50 eV.", "The remaining notes are on the crystal's structure and ground state.", "The magnetic order is undecided, since the lowest states are too close to rank with confidence."]}, "run_times": {"this_property": ["Our DFT code, r²SCAN single point with density of states (12 atoms, 405 k-points, 2,304-point k-mesh for the density of states, spin-polarised): 1.9 min on 16 vCPUs (AMD EPYC)."]}}